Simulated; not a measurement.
{"conductor": "Au (fcc)", "boundary": "Σ33 (225)[1-10] symmetric tilt boundary", "disorientation_deg": 59.0, "series": ["The resistance of grain boundaries in Au (fcc): symmetric tilt about [1-10]", "The resistance of the Σ33 (225)[1-10] symmetric tilt boundary in cubic conductors"], "method": "Landauer transmission at zero bias between two semi-infinite perfect crystals, from plane-wave PAW DFT in our DFT code, in r²SCAN, PBEsol, LAK (the meta-GGA of Lebeda, Aschebrock and Kümmel) and PBEsol+SOC (with spin–orbit coupling), all on one structure. The junction's potential comes from a slab of 156 atoms, with about 15 Å or more of each crystal, k-points that span 38 Å or more, a Gaussian smearing of 0.1 eV and no search for lower electronic states. Each crystal's potential comes from a bulk run of its own. The plane waves fade out smoothly around 420 eV in r²SCAN, 330 eV in PBEsol, 570 eV in LAK and 330 eV in PBEsol+SOC. The conductance per area, G, is averaged over the electrons' energies at 300 K, with the atoms at rest, and is summed over 699 inequivalent k-points in r²SCAN, which the program refined. With G₁ and G₂ the perfect crystals' ballistic conductances, the specific resistance is 1/G − (1/G₁ + 1/G₂)/2, a formula that takes the arriving electrons' directions to be randomised. 1 fΩ m² is 10⁻¹⁵ Ω m². In r²SCAN, PBEsol, LAK and PBEsol+SOC we left out the program's second self-consistent run, at 300 K and on refined k-points.", "structure_found_by": "The clean boundary is flat, ordered and at 0 K. 4,015 trials on interatomic potentials, ranked by the learned potential PET-MAD, proposed its forms. r²SCAN relaxed the best in a periodic bicrystal, whose boundaries are about 14 Å apart, and this is the lowest that ended soundly, or the simplest that ties with it. It was then set between two perfect crystals at r²SCAN's lattice, which were held at the offset of that bicrystal's grains, and r²SCAN relaxed the 26 Å between them again, in a slab with about 7 Å or more of each.", "tests": "On 15 ordered grain boundaries in 11 conductors, 25 Å of each crystal in the slab changed the resistance by at most 0.5%. Relaxing a region about 10 Å thicker around each of those boundaries changed its resistance by at most 2%. As a second code, SIESTA with TBtrans repeated 200 of our smaller ordered boundaries in PBEsol, on the same structures and by the same formula. Of those, 95 had a guest, and 183 were drawn at random. It gave no result on 2 more. Our DFT code's whole resistance differed from SIESTA's by a median 1.3%, and by at most 20%.", "lab_check": "This method missed its lab check. As a share of what measured polycrystals show for each boundary crossed, which is itself uncertain by up to twofold, the median resistance of clean coincidence boundaries was about 90% in Al, 20% in Cu and 20% in Ni. Against less certain measurements it was about 50% in Au and 80% in Mo. Aluminium's coherent twin resisted 9 times as much as in its one measurement, in each of two programs. Earlier studies by this method missed too, as real boundaries in bulk metals resisted more than the calculated ones.", "doubts": ["Some of these results are doubtful; see the notes after them."], "results": {"r²SCAN": {"specific_resistance_fOhm_m2": 0.137, "conductance_per_fOhm_m2": 0.78, "perfect_crystal's_ballistic_conductance_per_fOhm_m2": 0.873, "percent_of_channels_reflected": 10.7, "program's_estimate_of_the_k_sum's_error_in_the_conductance_percent": 0.3}, "PBEsol": {"specific_resistance_fOhm_m2": 0.15, "conductance_per_fOhm_m2": 0.7715, "perfect_crystal's_ballistic_conductance_per_fOhm_m2": 0.873, "percent_of_channels_reflected": 11.6, "program's_estimate_of_the_k_sum's_error_in_the_conductance_percent": 0.3}, "LAK": {"specific_resistance_fOhm_m2": 0.124, "conductance_per_fOhm_m2": 0.7882, "perfect_crystal's_ballistic_conductance_per_fOhm_m2": 0.874, "percent_of_channels_reflected": 9.79, "program's_estimate_of_the_k_sum's_error_in_the_conductance_percent": 0.2}, "PBEsol+SOC": {"specific_resistance_fOhm_m2": 0.169, "conductance_per_fOhm_m2": 0.7604, "perfect_crystal's_ballistic_conductance_per_fOhm_m2": 0.873, "percent_of_channels_reflected": 12.9, "program's_estimate_of_the_k_sum's_error_in_the_conductance_percent": 0.4}}, "range_across_methods_as_percent_of_their_mean": 31.2, "resistivity_that_one_such_boundary_across_a_line_every_10_nm_would_add_uOhm_cm": {"r²SCAN": 1.37, "PBEsol": 1.5, "LAK": 1.24, "PBEsol+SOC": 1.69}, "copper_calculated_likewise": {"boundary": "Σ33 (225)[1-10] symmetric tilt boundary", "specific_resistance_fOhm_m2": {"r²SCAN": 0.0874, "PBEsol": 0.0869, "LAK": 0.0902}, "this_boundary's_over_that": {"r²SCAN": 1.6, "PBEsol": 1.7, "LAK": 1.4}}, "the_boundary": {"about": "In r²SCAN, for the clean boundary in the periodic bicrystal. A bond joins atoms within 3.52 Å. An atom is disturbed if its neighbours lie, as a root mean square, over a tenth of the shortest bond from their places in either grain. The grains are distorted even in their middles, so the bicrystal's two boundaries interact. ", "lattice_constants_A": [4.124, 4.124, 4.124], "energy_J_m2": 0.259, "excess_volume_A3_per_A2": 0.17, "repeat's_area_A2": 48.9, "the_boundary's_plane_is": "no mirror or glide plane", "disturbed_atoms_per_nm2": 32.7, "net_bonds_missing_per_nm2": 10.2, "shortest_distances_A": {"bicrystal": {"Au–Au": 2.72}, "bulk": {"Au–Au": 2.92}}}, "its_electrons": {"method": "r²SCAN", "percent_reflected_at_0.15_eV_below_the_Fermi_level_at_it_and_0.15_eV_above": [10, 11, 11], "least_and_most_Bader_charge_e": {"between_the_crystals": {"Au": [-0.02, 0.01]}, "in_the_lower_crystal": {"Au": 0.0}}}, "structure": {"repeat_in_the_plane_A": [[2.9164, 0.0, 0.0], [0.0, 16.7537, 0.0]], "lower_crystal": {"fills_the_heights_below_A": 0.705, "vectors_A": [[-2.9164, 0.0, 0.0], [0.0, -16.7537, 0.0], [1.4582, 4.823, 0.359]], "atoms_A": [["Au", 0.729, 10.379, 6.987]]}, "atoms_between_A": [["Au", 2.187, 12.135, 0.894], ["Au", 0.729, 0.193, 1.23], ["Au", 2.187, 5.063, 1.577], ["Au", 0.729, 9.859, 1.98], ["Au", 2.187, 14.639, 2.319], ["Au", 0.729, 2.736, 2.624], ["Au", 2.187, 7.615, 3.079], ["Au", 0.729, 12.359, 3.432], ["Au", 2.187, 0.409, 3.719], ["Au", 0.729, 5.316, 4.042], ["Au", 2.187, 10.113, 4.548], ["Au", 0.729, 14.866, 4.836], ["Au", 2.187, 2.969, 5.066], ["Au", 0.729, 7.887, 5.652], ["Au", 2.187, 12.606, 5.983], ["Au", 0.729, 0.642, 6.205], ["Au", 2.187, 5.561, 6.484], ["Au", 0.729, 10.383, 7.132], ["Au", 2.187, 15.118, 7.357], ["Au", 0.729, 3.203, 7.499], ["Au", 2.187, 8.184, 8.254], ["Au", 0.729, 12.876, 8.546], ["Au", 2.187, 0.912, 8.702], ["Au", 0.729, 5.823, 8.895], ["Au", 2.187, 10.677, 9.746], ["Au", 2.187, 3.505, 9.924], ["Au", 0.729, 15.42, 9.864], ["Au", 0.729, 8.563, 10.95], ["Au", 2.187, 13.191, 11.102], ["Au", 0.729, 1.306, 11.204], ["Au", 2.187, 6.147, 11.285], ["Au", 2.187, 15.871, 12.318], ["Au", 0.729, 3.931, 12.355], ["Au", 0.729, 11.034, 12.402], ["Au", 0.729, 7.028, 13.495], ["Au", 0.729, 13.696, 13.576], ["Au", 2.187, 1.862, 13.738], ["Au", 2.187, 9.388, 14.244], ["Au", 0.729, 16.261, 14.777], ["Au", 0.729, 4.511, 14.991], ["Au", 0.729, 11.601, 15.347], ["Au", 2.187, 6.854, 15.929], ["Au", 2.187, 14.018, 16.189], ["Au", 0.729, 1.957, 16.215], ["Au", 0.729, 9.158, 16.844], ["Au", 2.187, 4.274, 17.425], ["Au", 0.729, 16.173, 17.559], ["Au", 2.187, 11.463, 17.856], ["Au", 0.729, 6.615, 18.395], ["Au", 2.187, 1.697, 18.695], ["Au", 0.729, 13.696, 18.881], ["Au", 2.187, 8.923, 19.359], ["Au", 0.729, 4.024, 19.855], ["Au", 2.187, 15.938, 20.082], ["Au", 0.729, 11.203, 20.391], ["Au", 2.187, 6.358, 20.868], ["Au", 0.729, 1.48, 21.2], ["Au", 2.187, 13.448, 21.47], ["Au", 0.729, 8.668, 21.867], ["Au", 2.187, 3.794, 22.31], ["Au", 0.729, 15.714, 22.598], ["Au", 2.187, 10.939, 22.93], ["Au", 0.729, 6.119, 23.351], ["Au", 2.187, 1.251, 23.701], ["Au", 0.729, 13.203, 24.012], ["Au", 2.187, 8.414, 24.384], ["Au", 0.729, 3.564, 24.778], ["Au", 2.187, 15.481, 25.112], ["Au", 0.729, 10.688, 25.461], ["Au", 2.187, 5.87, 25.842], ["Au", 0.729, 1.027, 26.201], ["Au", 2.187, 12.966, 26.541]], "upper_crystal": {"fills_the_heights_above_A": 26.724, "vectors_A": [[2.9164, 0.0, 0.0], [0.0, 16.7537, 0.0], [-1.4582, -4.823, 0.359]], "atoms_A": [["Au", 2.187, 6.375, 20.8]]}}, "notes_on_the_results": {"doubts": ["Its disturbed atoms lie in separate layers, or spread over more than 9 Å, so it may include a fault beside the named boundary, and its values are those of the whole.", "A lower candidate was set aside, since its grains had distorted to their middles or its relaxation hadn't ended.", "The bicrystal in which it was searched was distorted even in its grains' middles, so thicker grains may have another form.", "An atom moved by 0.2 Å in the last relaxation, so this form differs from the bicrystal's."]}, "run_times": ["r²SCAN relaxation between two leads, in our DFT code (111 atoms): 28 s on one H100.", "r²SCAN transmission in our DFT code (156 atoms): 203 s on one H100.", "PBEsol transmission in our DFT code (156 atoms): 156 s on one H100.", "LAK transmission in our DFT code (156 atoms): 263 s on one H100.", "PBEsol+SOC transmission in our DFT code (156 atoms): 670 s on one H100."]}